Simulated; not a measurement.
{"film": "amorphous In–Ga–Zn oxide (In:Ga:Zn = 3:1:2)", "defect": "one added H", "method": "Plane-wave PAW DFT in VASP 6.6.1, with the potentials In_d, Ga_d_GW, Zn, O and H, at 450 eV, in a periodic amorphous cell of about 72 metal atoms, made self-consistent at the one k-point (¼, ¼, ¼). Each run begins with a rough one in PBEsol, which in a charged cell gives a BRMIX warning, as it starts from neutral atoms. Every run is a single point at a structure that r²SCAN relaxed in our DFT code, in a cell that a learned potential had quenched. A defect's structure is a minimum from a search about one site. It needn't be the lowest there, nor its charge the stable one. The cell has one defect for about 100 O, and a uniform background cancels any charge. Its O are matched to the perfect film's by the least movement, which also names any vacant site, and a distance from the defect is from the nearest of that site and its H. r²SCAN and LAK are meta-GGAs, and HSE06 is a screened hybrid. A quadrupole coupling, as NMR sees it, is C_Q = eQV_zz/h, where V_zz is the largest principal value in size of the electric field gradient at the nucleus, with the atoms at rest and no spin. η is that tensor's asymmetry, from 0 to 1, and near 1 the sign of C_Q means little. Q is 2.85783 for ²H, −25.58 for ¹⁷O, 772 for ¹¹⁵In, 107 for ⁷¹Ga and 122 for ⁶⁷Zn, in mb (Pyykkö, Mol. Phys. 116, 1328, 2018), the last good to 8%. The cores are frozen, so their polarisation is left out. The atoms described are any H, any hydroxyl's O, the nearest metal to any H on metal and, where electrons are trapped, the nearby metal or pair of metals whose spheres gain most s electrons in r²SCAN. Beside an H, those must also match the metals that hold the electrons in our DFT code. If that leaves no O or no metal, the most changed one is added, which is that within 4 Å whose 1s level the defect moves most, up or down. In, Ga and Zn count as bonded to O within 2.65, 2.35 and 2.5 Å, and to H within 2.45, 2.2 and 2.25, and H to O within 1.3.", "film's_making": "The film is modelled by 7 cubic, periodic and stoichiometric cells of 168 atoms, with no surface and no hydrogen of their own. A learned potential cooled each from a melt, at 10 K/ps from 1,900 to 700 K, at no pressure. 1 more of this film's cells was dropped for beginning to crystallise. r²SCAN relaxed the cells to zero pressure, though a cube keeps a shear stress of about 1 GPa, and aged them: it put a vacancy (neutral, and +2) or a proton at each O, or a hydride beside each metal atom, relaxed, undid that and relaxed again, and kept any form that was over 0.04 eV lower with no O–O or metal–metal bond. A wider search can still find lower ones. A sputtered or ALD film isn't made so, and its structure may differ.", "known_errors": "Against PySCF's r²SCAN with all electrons in 11 small molecules, the gradients at In, Ga and Zn were on average 10 to 12% too small with the usual potentials, and 2 to 4% with semicore ones, which free the next s and p shells. With either they were about 4% too small at O, and 3% too large at H. In four cells of amorphous InGaZnO₄, semicore potentials raised In's by 10%, Ga's by 9% and Zn's by 4%. No value here is corrected for that. In five defects' cells with the usual potentials, a cutoff of 600 eV or four k-points moved an element's in r²SCAN by under 1% on average. No larger cell was tried, and no second code has repeated a film.", "lab_check": "Against seven measured couplings of Zn, Ga and O in crystalline oxides and hydroxides, r²SCAN's median miss was 20%, which misses our bar of 15%, LAK's 20% and HSE06's 18%. r²SCAN's were 20 to 26% too small at three Ga, 43% at the one Zn, and up to 17% too large at three O. With semicore potentials, which we tried afterwards, its median miss was 18%. We found none at In or H, or in a film.", "series": "Quadrupole couplings: added H atoms in amorphous In–Ga–Zn oxide (In:Ga:Zn = 3:1:2)", "cell": {"name": "cell 6, site 90", "atoms_with_no_defect": "In36 Ga12 Zn24 O96", "side_Å": 12.86, "film's_density_g/cm³": 6.19}, "charge": "+1", "hydrogen_is": "a hydroxyl", "atoms_within_4_Å_of_the_defect_or_described_below,_by_their_numbers_in_this_cell,_xyz_in_Å": "H 168: 0.00 0.00 0.00; O 90: 0.88 0.43 0.11; O 133: -1.38 -0.72 -0.91; In 9: 2.44 -0.72 -0.74; In 26: 0.77 2.56 0.32; In 2: -1.24 1.30 -2.05; Zn 63: -0.47 -2.35 -1.61; O 151: -1.16 2.61 -0.51; Ga 40: -2.81 -1.03 0.22; O 141: -2.87 0.30 1.55; O 160: 1.49 -2.45 -1.61; O 162: -0.65 1.56 3.13; O 118: 0.27 1.11 -3.47; O 127: 1.72 2.97 -1.55; O 78: 3.17 -1.89 0.76; Ga 37: -2.03 0.34 3.17; O 112: 2.83 -0.20 -2.81; O 150: 3.88 0.80 -0.55", "about_this_form": ["This form is a minimum in r²SCAN, but not in HSE06. Relaxing it in HSE06 in our DFT code led to another structure, with a move of 0.6 Å. All values here, HSE06's included, are at r²SCAN's structure."], "nuclei": [{"nucleus": "²H of atom 168", "is": "a hydroxyl's H", "neighbours_(and_how_many_O_each_metal_has)": "nearest O at 0.981 and 1.80 Å; its O has In at 2.12 Å (5 O), In at 2.14 Å (5 O)", "C_Q_MHz": {"r²SCAN": 0.241, "LAK": 0.24, "HSE06": 0.242}, "η": {"r²SCAN": 0.08, "LAK": 0.08, "HSE06": 0.08}}, {"nucleus": "¹⁷O of atom 90", "is": "a hydroxyl's O", "neighbours_(and_how_many_O_each_metal_has)": "In at 2.12 Å (5 O), In at 2.14 Å (5 O); H at 0.981 Å", "from_the_defect_Å": 0.98, "in_the_perfect_film": "In at 2.09 Å (5 O), In at 2.10 Å (5 O), In at 2.15 Å (5 O)", "moved_from_there_Å": 0.55, "in_the_perfect_film_in_r²SCAN": {"C_Q_MHz": 5.32, "η": 0.53}, "C_Q_MHz": {"r²SCAN": 6.46, "LAK": 6.19, "HSE06": 6.69}, "η": {"r²SCAN": 0.63, "LAK": 0.74, "HSE06": 0.59}}, {"nucleus": "¹¹⁵In of atom 2", "is": "the most changed metal within 4 Å", "neighbours": "O at 2.02, 2.07, 2.08, 2.22 and 2.33 Å; nearest metal Zn at 2.99 Å", "from_the_defect_Å": 2.72, "in_the_perfect_film": "O at 2.06, 2.14, 2.15, 2.16 and 2.17 Å; nearest metal Zn at 2.94 Å", "moved_from_there_Å": 0.51, "in_the_perfect_film_in_r²SCAN": {"C_Q_MHz": 116, "η": 0.28}, "C_Q_MHz": {"r²SCAN": 195, "LAK": 194, "HSE06": 205}, "η": {"r²SCAN": 0.7, "LAK": 0.69, "HSE06": 0.71}}], "other_atoms_within_4_Å": {"columns": "the atom (and its neighbours), its distance from the defect in Å, C_Q in MHz in the perfect film in r²SCAN, the same here in r²SCAN, LAK and HSE06, and η here in r²SCAN", "rows": ["O 133 (InGaZn, was InGaZn2) 1.80 3.97 3.97 3.77 4.11 0.89", "In 9 (5 O) 2.65 127 184 184 194 0.35", "In 26 (5 O) 2.69 -233 204 201 215 0.59", "Zn 63 (4 O) 2.88 -20.2 22.1 22.5 22.4 0.70", "O 151 (In2Zn, was In3Zn) 2.90 -1.71 4.51 4.09 4.79 0.07", "Ga 40 (4 O) 3.00 8.6 -12.2 -12.2 -12.9 0.67", "O 141 (InGa2) 3.28 5.17 5.42 5.07 5.63 0.35", "O 160 (In2Zn2) 3.28 1.61 -1.55 -1.48 -1.69 0.90", "O 162 (InGaZn) 3.56 3.97 3.93 3.59 4.14 0.58", "O 118 (InGaZn2) 3.65 3.10 3.55 3.38 3.67 0.73", "O 127 (In2Zn2) 3.76 2.72 2.43 2.32 2.57 0.57", "O 78 (InGaZn) 3.77 5.11 4.84 4.50 5.06 0.60", "Ga 37 (4 O) 3.78 20.4 21.3 21.2 22.0 0.10", "O 112 (In2Zn2) 3.99 2.41 -2.23 -2.10 -2.32 0.78", "O 150 (In2GaZn) 4.00 -2.02 -2.02 -1.85 -2.16 0.59"]}, "run_times": ["r²SCAN ground state, with core levels and field gradients, in VASP, 2 runs (168 to 169 atoms): 442 to 914 s each on 16 vCPUs (AMD EPYC, Intel Xeon).", "LAK ground state, with core levels and field gradients, in VASP (169 atoms): 592 s on 16 vCPUs (AMD EPYC).", "HSE06 ground state, with core levels and field gradients, in VASP (169 atoms): 4,366 s on 16 vCPUs (AMD EPYC)."]}